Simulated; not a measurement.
{"formula": "He", "space_group": "Fm-3m", "property": "Bader charges", "method": {"name": "r²SCAN+rVV10, with Bader's analysis of the density", "program": "our DFT code", "known_error": "In our tests on over 100 crystals, our DFT code's and VASP's mean charges of an element differed by 0.01 e in the median, and by about 0.3 e at most, in perchlorates, where our DFT code's match a calculation with all the electrons."}, "notes": ["A Bader charge is not an oxidation state: in a salt it's usually smaller, and in an alloy it also counts how the atoms share the space.", "Our own script averages the atoms' charges, and gives any maximum of the density on a bond between two like atoms of a non-metal or metalloid to those atoms.", "The remaining notes are on the crystal's structure and ground state.", "In a crystal of molecules, the gap in r²SCAN+rVV10 was typically 35 to 45% narrower than by G₀W₀ in our tests."], "structure": {"cell": {"a": 6.428}, "sites": [["He", "4a", 0, 0, 0]], "relaxed_in": "r²SCAN+rVV10", "starting_structure": "a calculated one from the Materials Project"}, "values": {"mean_charges_e": {"He": 0.0}, "mean_basin_volumes_Å3": {"He": 10.1}}, "ground_state": {"method": "r²SCAN+rVV10", "program": "our DFT code", "energy_above_hull_meV_per_atom": 0, "magnetic_order": "none"}, "notes_on_the_results": {"notes": ["The basins leave out 85% of the cell, where the density is under 0.001 electrons per bohr³.", "The remaining notes are on the crystal's structure and ground state.", "Solid He's energy hardly depends on its volume, so the relaxed volume and density say little. In our tests in r²SCAN, with and without dispersion, hcp He ended at 50 to 62 Å³ per atom in our DFT code, and at 39 to 42 in VASP."]}, "run_times": {"this_property": ["Our DFT code, r²SCAN+rVV10 single point with Bader charges (1 atom, 9×9×9 k-mesh): 5 s on 4 vCPUs (AMD EPYC)."]}}